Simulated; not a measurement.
{"series": "Wet etching by H₂O₂, as an oxidant, with 3 further water molecules: A bond under the dimer of a nine-atom cage cut from Si(100) and capped with H", "what_changes": "the centre's groups", "about": "These values are gathered from the members' own records, and the series may have further members that aren't given here. A pair of members is compared in the methods that have both. The methods disagree on it if two put it in opposite orders, each by more than any stated margin, and it's otherwise too close to tell if one is within that margin. Signs are counted likewise. A percentage is null where the mean size is within the margin. Agreement between methods doesn't show that they're right.", "quantities": [{"quantity": "the free-energy barrier at 25 °C, in kJ/mol, as the largest rise from the separate reactants, their complex or an intermediate", "methods_and_checks": ["Each cluster is a free molecule, whose name gives the bond that breaks after a dash, or as atoms 1 and 2 of its SMILES, and one step's rate isn't a film's etch rate. The functionals' values are def2-TZVPD single points by PySCF 2.15.1, in SMD water unless another continuum is named, on B3LYP-D4's structures, which a learned potential proposed, and with B3LYP-D4's vibrations. Any CCSD(T) is Psi4 1.11's DLPNO, with MP2's correction to the basis limit and ωB97M-V's solvation. The separate reactants are the cluster alone, and the etchant with its waters, each at 1 mol/L but for water, which is pure. Every method's barrier is along the path whose top is the lowest found by ωB97M-V, though it may start from a minimum beside that path, and every method's highest free energy is on that same path, which needn't be the lowest by the other methods. These calculations missed their check against measurements. ωB97M-V's barriers are 13 kJ/mol (17%) off on average for molecules in water, and order 49 of 53 clearly different pairs rightly, but its differences are about as far off as the measured ones are large. Against films' etch rates it's 27 kJ/mol (30%) off for Si, Ge and their compounds, and 44 (54%) too low for metals' oxides. It orders only 24 of 35 clear pairs of films rightly, and wrongly makes nitride faster than silica in dilute HF, and Ge slower than Si in H₂O₂.", "In our oxidations by peroxides, ωB97M-V is on average 14 kJ/mol (about 12% of the barrier) above CCSD(T) at 100 highest saddles whose O–O is over 1.7 Å, by up to 49, but on average level with it at 292 shorter ones. So a barrier with a long O–O is probably too high, and its choice between two mechanisms with unlike O–O lengths is unreliable.", "The products' complex is the lowest oxidised form that was found, which may lie further steps beyond the last saddle."], "members": [{"member": "SiH–Si under the dimer of a nine-atom cage cut from Si(100) and capped with H", "note": "Oxidation in several steps.", "ωB97M-V": 132.3, "PBE0-D3(BJ)": 113.8, "r²SCAN-D4": 79.0, "LC-ωPBE-D3(BJ)": 156.1, "ωB97M-V in C-PCM": 138.2}, {"member": "Si(OH)–Si under the dimer of a nine-atom cage cut from Si(100) and capped with H", "note": "Oxidation in several steps.", "ωB97M-V": 90.1, "PBE0-D3(BJ)": 77.6, "r²SCAN-D4": 60.6, "LC-ωPBE-D3(BJ)": 104.6, "ωB97M-V in C-PCM": 97.7}, {"member": "SiF–Si under the dimer of a nine-atom cage cut from Si(100) and capped with H", "note": "Oxidation in several steps.", "ωB97M-V": 84.5, "PBE0-D3(BJ)": 70.3, "LC-ωPBE-D3(BJ)": 103.1, "ωB97M-V in C-PCM": 97.3}]}, {"quantity": "the path's highest free energy above the separate reactants at 25 °C, in kJ/mol", "methods_and_checks": ["Each cluster is a free molecule, whose name gives the bond that breaks after a dash, or as atoms 1 and 2 of its SMILES, and one step's rate isn't a film's etch rate. The functionals' values are def2-TZVPD single points by PySCF 2.15.1, in SMD water unless another continuum is named, on B3LYP-D4's structures, which a learned potential proposed, and with B3LYP-D4's vibrations. Any CCSD(T) is Psi4 1.11's DLPNO, with MP2's correction to the basis limit and ωB97M-V's solvation. The separate reactants are the cluster alone, and the etchant with its waters, each at 1 mol/L but for water, which is pure. Every method's barrier is along the path whose top is the lowest found by ωB97M-V, though it may start from a minimum beside that path, and every method's highest free energy is on that same path, which needn't be the lowest by the other methods. These calculations missed their check against measurements. ωB97M-V's barriers are 13 kJ/mol (17%) off on average for molecules in water, and order 49 of 53 clearly different pairs rightly, but its differences are about as far off as the measured ones are large. Against films' etch rates it's 27 kJ/mol (30%) off for Si, Ge and their compounds, and 44 (54%) too low for metals' oxides. It orders only 24 of 35 clear pairs of films rightly, and wrongly makes nitride faster than silica in dilute HF, and Ge slower than Si in H₂O₂.", "In our oxidations by peroxides, ωB97M-V is on average 14 kJ/mol (about 12% of the barrier) above CCSD(T) at 100 highest saddles whose O–O is over 1.7 Å, by up to 49, but on average level with it at 292 shorter ones. So a barrier with a long O–O is probably too high, and its choice between two mechanisms with unlike O–O lengths is unreliable.", "The products' complex is the lowest oxidised form that was found, which may lie further steps beyond the last saddle."], "members": [{"member": "SiH–Si under the dimer of a nine-atom cage cut from Si(100) and capped with H", "ωB97M-V": 132.3, "PBE0-D3(BJ)": 113.8, "r²SCAN-D4": 79.0, "LC-ωPBE-D3(BJ)": 156.1, "ωB97M-V in C-PCM": 138.2}, {"member": "Si(OH)–Si under the dimer of a nine-atom cage cut from Si(100) and capped with H", "ωB97M-V": 90.1, "PBE0-D3(BJ)": 77.6, "r²SCAN-D4": 60.6, "LC-ωPBE-D3(BJ)": 104.6, "ωB97M-V in C-PCM": 97.7}, {"member": "SiF–Si under the dimer of a nine-atom cage cut from Si(100) and capped with H", "ωB97M-V": 84.5, "PBE0-D3(BJ)": 70.3, "LC-ωPBE-D3(BJ)": 103.1, "ωB97M-V in C-PCM": 97.3}]}, {"quantity": "the free energy of the whole reaction with the neutral reagent, between separate molecules with no explicit water at 25 °C, in kJ/mol", "methods_and_checks": ["Each cluster is a free molecule, whose name gives the bond that breaks after a dash, or as atoms 1 and 2 of its SMILES, and one step's rate isn't a film's etch rate. The functionals' values are def2-TZVPD single points by PySCF 2.15.1, in SMD water unless another continuum is named, on B3LYP-D4's structures, which a learned potential proposed, and with B3LYP-D4's vibrations. Any CCSD(T) is Psi4 1.11's DLPNO, with MP2's correction to the basis limit and ωB97M-V's solvation. The separate reactants are the cluster alone, and the etchant with its waters, each at 1 mol/L but for water, which is pure.", "Against eight measured equilibria, ωB97M-V's net reactions are 28 kJ/mol (109%) too favourable for the four in which HF replaces a borate's OH, and 6 (47%) off on average for the rest."], "members": [{"member": "SiH–Si under the dimer of a nine-atom cage cut from Si(100) and capped with H", "ωB97M-V": -472.0, "PBE0-D3(BJ)": -446.9, "r²SCAN-D4": -461.6, "LC-ωPBE-D3(BJ)": -462.8, "CCSD(T)": -476.9, "ωB97M-V in C-PCM": -473.8}, {"member": "Si(OH)–Si under the dimer of a nine-atom cage cut from Si(100) and capped with H", "ωB97M-V": -508.2, "PBE0-D3(BJ)": -481.7, "r²SCAN-D4": -497.2, "LC-ωPBE-D3(BJ)": -498.8, "CCSD(T)": -513.6, "ωB97M-V in C-PCM": -510.2}, {"member": "SiF–Si under the dimer of a nine-atom cage cut from Si(100) and capped with H", "ωB97M-V": -507.9, "PBE0-D3(BJ)": -482.0, "r²SCAN-D4": -497.7, "LC-ωPBE-D3(BJ)": -498.6, "CCSD(T)": -514.0, "ωB97M-V in C-PCM": -510.0}], "agreement": {"margin": 4.0, "all methods": {"on_each_member's_sign": {"agree": 3, "disagree": 0}, "on_each_pair's_order": {"agree": 2, "disagree": 0, "too_close_to_tell": 1}}, "PBE0-D3(BJ) against ωB97M-V": {"on_each_member's_sign": {"agree": 3, "disagree": 0}, "on_each_pair's_order": {"agree": 2, "disagree": 0, "too_close_to_tell": 1}, "mean_difference": 25.8, "mean_absolute_difference_as_percent_of_the_mean_size": 5.2, "mean_absolute_difference_in_changes_between_members_as_percent_of_their_mean_size": 3.9}, "r²SCAN-D4 against ωB97M-V": {"on_each_member's_sign": {"agree": 3, "disagree": 0}, "on_each_pair's_order": {"agree": 2, "disagree": 0, "too_close_to_tell": 1}, "mean_difference": 10.5, "mean_absolute_difference_as_percent_of_the_mean_size": 2.1, "mean_absolute_difference_in_changes_between_members_as_percent_of_their_mean_size": 2.2}, "LC-ωPBE-D3(BJ) against ωB97M-V": {"on_each_member's_sign": {"agree": 3, "disagree": 0}, "on_each_pair's_order": {"agree": 2, "disagree": 0, "too_close_to_tell": 1}, "mean_difference": 9.3, "mean_absolute_difference_as_percent_of_the_mean_size": 1.9, "mean_absolute_difference_in_changes_between_members_as_percent_of_their_mean_size": 0.6}, "CCSD(T) against ωB97M-V": {"on_each_member's_sign": {"agree": 3, "disagree": 0}, "on_each_pair's_order": {"agree": 2, "disagree": 0, "too_close_to_tell": 1}, "mean_difference": -5.47, "mean_absolute_difference_as_percent_of_the_mean_size": 1.1, "mean_absolute_difference_in_changes_between_members_as_percent_of_their_mean_size": 3.3}, "ωB97M-V in C-PCM against ωB97M-V": {"on_each_member's_sign": {"agree": 3, "disagree": 0}, "on_each_pair's_order": {"agree": 2, "disagree": 0, "too_close_to_tell": 1}, "mean_difference": -1.97, "mean_absolute_difference_as_percent_of_the_mean_size": 0.4, "mean_absolute_difference_in_changes_between_members_as_percent_of_their_mean_size": 0.8}}}]}